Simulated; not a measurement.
{"step": "a step that breaks Hf62–O178, Hf65–O183, Hf80–O163 and Hf97–H211 and forms Hf53–H211 and Hf91–O163, which the search gave in place of the O vacancy + H₂ → 2 H on its cations", "site": "a vacancy of O", "place": "6.3 Å into the amorphous HfO₂ from interface 1, monolayer WSe₂ under amorphous HfO₂", "stack": "amorphous HfO₂ on monolayer WSe₂", "model": "The clean cell has 210 atoms and is 13.2 × 11.4 Å in the plane. It repeats 6 Å of monolayer WSe₂ and 14 Å of amorphous HfO₂, with no vacuum. The periodic stack alternates unstrained monolayer WSe₂ with amorphous HfO₂, whose outermost O atoms are 12 Å apart, across van der Waals gaps. Two Se atoms have weak bonds, of 3.2 and 3.3 Å, to exposed Hf. The oxide's faces have 2.7 hydroxyl groups per nm². The oxide was melted and quenched alone, between flat walls, on the learned potential NEP89, and then annealed on the learned potential PET-MAD, while a restraint kept the film from polarising along the normal. This one was chosen from 8 that r²SCAN+rVV10 relaxed, by their energies, gaps, built-in fields and odd coordinations. r²SCAN+rVV10 aged it by keeping whichever of 126 local disturbances lowered it, and relaxed its atoms and its period. It is one model of many possible local structures.", "method": "Plane-wave PAW DFT in our DFT code, with waves that fade out about a cutoff of 510 eV and end at 561, the one k-point (¼, ¼, ¼) and 0.01 eV of Gaussian smearing. A model of springs sketched routes for this step, with its possible partners and the sides from which they meet. A learned potential followed those, and proposed 2 routes. The meta-GGA r²SCAN took a single point at each one's top, and relaxed the ends of each, with all atoms free in a fixed lattice. It ran a climbing-image nudged elastic band of five inner images on 1 of them. The screened hybrid HSE06 then relaxed that route's ends and band again. The values in the double range-separated hybrid HISS are single points on HSE06's structures. The values in the GGA RPBE are single points on r²SCAN's structures. In this stack r²SCAN has rVV10 and HSE06 has D3(BJ), and the others have no dispersion. The periodic images of each stage's fitted dipole are removed by this study's own model of layered dielectrics. In the model that corrects for periodic images, the sheet has its bulk crystal's permittivities over one layer's spacing, and a further 0.6 Å of vacuum, with smoothed edges, parts it from the insulator on each side. That width was fitted to the far atoms' potentials in 58 charged states of such stacks with glasses, and in five with h-BN. Every functional's start, top and end were solved with a search for lower electronic states. This is one step at one site of one model, and another mechanism can be lower. The energies have no vibrations, tunnelling or temperature.", "known_errors": "Against 10 measured activation energies of H₂'s reaction with dangling bonds and of the H's loss, with zero-point terms, HSE06 was 0.35 eV off on average (16% of their size). That missed our marks, but beat predicting no change between like cases. The others' mean misses were: HISS 0.36 eV (17%), r²SCAN 0.39 eV (18%). At the Si and Ge of a channel, its barriers counted from H₂ in the gas were on average 0.33 eV too low (21%), and its energies to free an H atom 0.48 eV too high (18%). Some of the measured barriers count from H₂ dissolved in the oxide, which could move that first error by 0.1 eV (6%) either way. Those are all in Si, SiGe, SiC or SiO₂, and no other material's, passivant's or step's energy was checked. In 162 cases drawn at random, a wider search from another seed found a top over 0.1 eV lower in r²SCAN for 11, by up to 1.05 eV (65% of its barrier). In 124 cases, VASP's r²SCAN barrier on the same structures differed by 0.01 eV on average (0.9%). A site alone was relaxed once from the clean stack's structure, with no search for lower forms. ", "notes": ["The path was begun for the named step, so a more direct one between these ends can be much lower.", "In HSE06 the step between the relaxed ends differs from its name, as H211–H212 is parted at both ends.", "In r²SCAN the start reacted as it relaxed, so it was relaxed again with Hf75–H211, Hf72–H212 and Hf53–H211 held apart, at about a learned potential's distance. It is no minimum, and energies that count from it depend on that distance.", "In r²SCAN the start's H₂ is stretched, so it is bound to the site and not free.", "In r²SCAN the program warned that the band's barrier is doubtful.", "In r²SCAN no point of the path is higher than its start, which stands for the top.", "In r²SCAN the path from the start has to climb at least 0.28 eV out of a well past the top, which is more than its barrier. So no rate is given that way.", "In r²SCAN the path passes a well of at least 0.28 eV, so it is more than one step, and only one of its tops was climbed.", "The two paths differ in whether Hf65–O183, Hf80–O163, Hf97–H211, H211–H212, Hf72–H212 and Hf75–H211 change, so some of the functionals' spread may come from that.", "HSE06's start relaxed to another structure than r²SCAN's, with an atom over 0.7 Å away, so their reaction energies and the barriers from there can't be compared."], "conventions": "The reaction energy is the end's less the start's. Each is this route's own local minimum, with the reactants or the products side by side, and their lowest form can lie well under it. Atoms keep their numbers in the clean stack, but for added ones and the site's own H, which follow those, and z runs across the layers. Each near atom is given in one periodic image, so a bond may cross the cell's edge. An IAO charge is an atom's charge in our DFT code's intrinsic atomic orbitals.", "bonds_in_HSE06": {"broken": ["Hf62–O178", "Hf65–O183", "Hf80–O163", "Hf97–H211"], "formed": ["Hf53–H211", "Hf91–O163"]}, "barrier_eV": {"HSE06": 0.21, "HISS": 0.26, "r²SCAN": 0.0, "RPBE": 0.0}, "reverse_barrier_eV": {"HSE06": 0.29, "HISS": 0.33, "r²SCAN": 1.56, "RPBE": 1.48}, "reaction_energy_eV": {"HSE06": -0.08, "HISS": -0.08, "r²SCAN": -1.56, "RPBE": -1.48}, "eV over the neutral site alone and H₂ in the gas": {"start": {"HSE06": -1.31, "HISS": -1.21, "r²SCAN": 0.23, "RPBE": 0.71}, "top": {"HSE06": -1.1, "HISS": -0.95, "r²SCAN": 0.23, "RPBE": 0.71}, "end": {"HSE06": -1.39, "HISS": -1.29, "r²SCAN": -1.33, "RPBE": -0.77}}, "agreement_of_the_functionals": "The hybrids' path and the others' join different structures, so their values can't be compared.", "paths": {"HSE06": {"distance_along_it_angstrom": [0.0, 1.86, 2.96, 4.31, 5.48, 7.17, 8.49], "uncorrected_energy_eV": [0.0, 0.2, 0.15, 0.13, 0.0, 0.01, -0.08], "lengths_angstrom": {"Hf53–H211": [3.39, 2.51, 2.0, 1.99, 2.13, 2.03, 2.01], "Hf62–O178": [2.41, 2.31, 2.31, 2.24, 2.24, 2.46, 3.07], "Hf65–O183": [2.55, 2.66, 2.71, 2.67, 2.67, 2.77, 2.88], "Hf72–H212": [2.04, 2.05, 1.97, 1.95, 1.98, 2.07, 2.15], "Hf75–H211": [2.23, 1.88, 1.88, 1.87, 1.94, 1.88, 1.91], "Hf80–O163": [2.41, 2.41, 2.4, 2.32, 2.29, 2.54, 2.83], "Hf91–O163": [3.04, 3.02, 3.0, 3.1, 3.16, 2.77, 2.35], "Hf97–H211": [2.14, 2.69, 3.15, 3.67, 4.51, 4.97, 5.14], "H211–H212": [2.22, 1.91, 1.82, 1.87, 2.11, 2.19, 2.11]}}, "r²SCAN": {"distance_along_it_angstrom": [0.0, 1.45, 2.96, 4.34, 6.01, 7.51, 9.04], "uncorrected_energy_eV": [0.0, -1.53, -1.49, -1.35, -1.25, -1.46, -1.56], "lengths_angstrom": {"Hf53–H211": [3.31, 3.37, 3.17, 2.03, 1.97, 2.04, 2.01], "Hf62–O178": [2.38, 2.36, 2.3, 2.32, 2.28, 2.34, 2.99], "Hf72–H212": [3.08, 2.07, 2.06, 2.02, 1.96, 2.05, 2.14], "Hf75–H211": [2.25, 2.22, 2.04, 1.86, 1.86, 1.87, 1.91], "Hf91–O163": [3.0, 3.0, 3.0, 2.96, 2.98, 2.87, 2.4], "H211–H212": [0.86, 2.22, 2.08, 1.87, 1.85, 2.19, 2.11]}}}, "hydrogen's_vibrations_in_r²SCAN": {"moving_atoms_with_all_others_held": ["H211", "H212"], "harmonic_modes_per_cm": {"start": [221, 642, 810, 959, 1373, 2564], "top": [221, 642, 810, 959, 1373, 2564], "end": [733, 799, 1042, 1133, 1257, 1575], "H₂ in the gas": [4437]}, "zero_point_energy_to_add_eV": {"barrier": {"H": 0.0, "D": 0.0}, "top_over_H₂_in_the_gas": {"H": 0.13, "D": 0.09}, "reverse_barrier": {"H": 0.002, "D": 0.001}, "reaction_energy": {"H": -0.002, "D": -0.001}}}, "rates": {"about": "Estimates as (kT/h) exp(−barrier/kT), with any zero-point term above, and with no entropy or tunnelling. They are for atoms that already lie as at that end, so the supply of a reactant isn't in them. A barrier under 0.15 eV has none, nor has a path with no top between its ends, or an end that is held or that lies over a dip. The isotope ratio is from the harmonic partition functions of the modes above. An error of 0.1 eV is a factor of 18 at 125 °C, and of 6 at 400 °C.", "forward at 125 °C": {"log10_per_second": {"HSE06": 10.3, "HISS": 9.6}}, "forward at 400 °C": {"log10_per_second": {"HSE06": 11.6, "HISS": 11.2}}, "reverse at 125 °C": {"log10_per_second": {"HSE06": 9.2, "HISS": 8.7}}, "reverse at 400 °C": {"log10_per_second": {"HSE06": 11.0, "HISS": 10.7}}}, "electrons_in_HSE06": {"gap of monolayer WSe₂, eV": 1.75, "start": {"iao_charges": {"H211": -0.34, "H212": -0.32, "Hf75": 1.42, "Hf72": 1.55, "Hf53": 1.55}, "localised orbitals over the valence edge of monolayer WSe₂": [{"eV": -1.39, "spin": "both", "filling": 1.0, "largest_shares": {"H211": 0.45, "H212": 0.09, "O111": 0.08}}]}, "top": {"iao_charges": {"H211": -0.29, "H212": -0.26, "Hf75": 1.37, "Hf72": 1.54, "Hf53": 1.53}, "localised orbitals over the valence edge of monolayer WSe₂": [{"eV": -1.06, "spin": "both", "filling": 1.0, "largest_shares": {"H211": 0.37, "H212": 0.15, "O120": 0.07, "Hf75": 0.07}}]}, "end": {"iao_charges": {"H211": -0.25, "H212": -0.32, "Hf75": 1.37, "Hf72": 1.54, "Hf53": 1.46}, "localised orbitals over the valence edge of monolayer WSe₂": [{"eV": -1.4, "spin": "both", "filling": 1.0, "largest_shares": {"H211": 0.29, "H212": 0.16, "O133": 0.11}}]}}, "ends_in_HSE06": {"start": [{"atom": "H211", "bonds_angstrom": {"Hf97": 2.141, "Hf75": 2.23}, "bond_angles_degrees": [143.9]}, {"atom": "H212", "bonds_angstrom": {"Hf75": 2.025, "Hf72": 2.036}, "bond_angles_degrees": [162.6]}, {"atom": "Hf75", "bonds_angstrom": {"O133": 2.009, "H212": 2.025, "O148": 2.045, "O180": 2.045, "O179": 2.103, "H211": 2.23, "O169": 2.27}}, {"atom": "Hf72", "bonds_angstrom": {"O189": 2.025, "O110": 2.029, "H212": 2.036, "O197": 2.129, "O182": 2.184, "O192": 2.287, "O199": 2.559}}, {"atom": "Hf53", "bonds_angstrom": {"O133": 1.99, "O120": 2.054, "O134": 2.08, "O110": 2.111, "O167": 2.155, "O161": 2.193}}], "end": [{"atom": "H211", "bonds_angstrom": {"Hf75": 1.913, "Hf53": 2.006}, "bond_angles_degrees": [105.5]}, {"atom": "H212", "bonds_angstrom": {"Hf72": 2.146, "Hf75": 2.166}, "bond_angles_degrees": [143.2]}, {"atom": "Hf75", "bonds_angstrom": {"H211": 1.913, "O133": 2.032, "O179": 2.057, "O148": 2.073, "O180": 2.16, "O169": 2.161, "H212": 2.166}}, {"atom": "Hf72", "bonds_angstrom": {"O110": 2.013, "O189": 2.03, "H212": 2.146, "O197": 2.152, "O182": 2.182, "O192": 2.291, "O199": 2.427}}, {"atom": "Hf53", "bonds_angstrom": {"H211": 2.006, "O133": 2.029, "O110": 2.145, "O120": 2.147, "O161": 2.187, "O167": 2.215, "O134": 2.226}}]}, "near_atoms_in_HSE06_angstrom": {"start": {"H212": [0.21, 0.53, -0.44], "H211": [1.7, 1.01, 1.14], "Hf72": [0.19, -0.76, -2.02], "Hf66": [-0.77, -1.68, 1.27], "Hf75": [-0.25, 2.05, 0.82], "O192": [-1.62, -1.12, -0.67], "O148": [-0.8, 0.36, 1.84], "O110": [0.47, 1.14, -2.67], "O199": [0.88, -2.16, 0.02], "O183": [0.97, -1.43, 2.42], "O179": [-2.25, 1.89, 0.2], "O120": [2.91, 1.03, -1.07], "Hf53": [1.81, 2.56, -1.87], "O189": [2.07, -1.09, -2.71], "O180": [0.53, 2.36, 2.68], "O133": [0.93, 3.29, -0.23], "Hf62": [2.56, -2.36, 1.45], "Hf92": [0.49, 0.26, 3.57], "O197": [-1.03, -0.55, -3.75], "O182": [-0.49, -2.82, -2.33], "O157": [-2.63, 1.12, -2.45], "O112": [3.52, -0.59, 1.92], "Hf87": [-0.94, 1.68, -4.12], "Hf97": [3.82, 1.19, 0.9], "O169": [-1.3, 3.9, 1.59], "Hf91": [3.92, -0.68, -1.8], "O111": [3.1, 3.05, 1.35], "O161": [0.51, 3.42, -3.41], "O151": [-2.03, 4.02, -1.46], "O108": [2.34, 0.88, 4.08], "Hf98": [-3.05, 3.82, 0.36], "Hf65": [-0.13, -2.86, 4.21], "Hf76": [-0.88, 3.41, 3.8], "O178": [1.91, -3.71, 3.33], "O167": [3.17, 4.1, -1.23], "O134": [3.12, 2.78, -3.46], "Hf96": [-1.0, 4.9, -2.99], "O163": [5.43, 1.87, -2.47], "Hf80": [4.71, 4.16, -2.61]}, "top, those over 0.1 Å from the start": {"H212": [0.0, 0.0, 0.0], "H211": [1.39, 1.22, 0.45], "Hf72": [0.2, -0.9, -1.83], "Hf66": [-0.86, -1.38, 1.29], "Hf75": [-0.27, 2.06, 0.71], "O192": [-1.72, -1.27, -0.69], "O148": [-0.91, 0.58, 2.02], "O110": [0.24, 1.15, -2.01], "O183": [0.94, -1.21, 2.32], "O120": [3.1, 1.0, -1.02], "Hf53": [1.85, 2.5, -1.66], "O180": [0.6, 2.37, 2.6], "O133": [0.88, 3.49, -0.21], "Hf62": [2.5, -2.28, 1.44], "Hf92": [0.45, 0.33, 3.68], "O197": [-0.98, -0.52, -3.58], "O112": [3.48, -0.49, 1.89], "Hf87": [-0.88, 1.64, -3.82], "Hf97": [4.04, 1.23, 0.89], "O111": [3.04, 2.95, 1.32], "O161": [0.52, 3.26, -3.25], "Hf65": [-0.17, -2.83, 4.11], "Hf76": [-0.85, 3.45, 3.7], "O178": [1.83, -3.59, 3.23], "O167": [3.22, 4.03, -1.18], "O134": [3.11, 2.66, -3.37]}, "end, those over 0.1 Å from the start": {"H212": [0.52, 0.58, -0.44], "H211": [-0.37, 2.33, -1.23], "Hf75": [-0.46, 2.16, 0.67], "O148": [-0.79, 0.41, 1.72], "O110": [0.62, 1.01, -2.84], "O199": [0.93, -2.1, -0.12], "O183": [1.09, -1.33, 2.23], "O179": [-2.45, 1.97, 0.2], "O120": [2.95, 1.09, -0.84], "Hf53": [1.58, 2.52, -1.66], "O180": [0.58, 2.28, 2.56], "O133": [1.07, 3.38, 0.1], "Hf62": [2.68, -2.16, 1.19], "O112": [3.57, -0.45, 1.84], "Hf97": [4.18, 1.31, 0.93], "Hf91": [3.94, -0.4, -1.84], "O111": [3.17, 2.99, 1.43], "O161": [0.44, 3.4, -3.31], "O151": [-2.16, 4.13, -1.47], "O108": [2.37, 0.86, 3.98], "Hf98": [-3.14, 3.94, 0.35], "Hf65": [-0.15, -2.94, 4.29], "O178": [1.74, -3.78, 3.62], "O167": [3.07, 4.09, -1.18], "O134": [3.06, 2.67, -3.32], "O163": [5.26, 1.46, -2.43], "Hf80": [4.52, 4.19, -2.58]}}, "run_times": ["r²SCAN relaxation in our DFT code (210 atoms): 117 s on 16 vCPUs (AMD EPYC).", "r²SCAN single point with a search for lower states in our DFT code, 4 runs (209 to 211 atoms): 329 to 759 s each on 32 vCPUs (AMD EPYC).", "sketches of the reaction's routes from a model of springs: 8 s on 2 vCPUs (AMD EPYC).", "searches for saddles and their ends with a learned potential, and not DFT (211 atoms): 68 s on one shared H100.", "r²SCAN single point in our DFT code, 2 runs (211 atoms): 159 to 162 s each on 16 vCPUs (AMD EPYC, Intel Xeon).", "r²SCAN relaxation of a reaction's end in our DFT code, 5 runs (209 to 211 atoms): 477 to 1,186 s each on 16 vCPUs (AMD EPYC, Intel Xeon).", "r²SCAN relaxation of a reaction's end in our DFT code (211 atoms): 26 s on one H100.", "r²SCAN elastic band in our DFT code (211 atoms): 669 s on 32 vCPUs (AMD EPYC).", "HSE06 relaxation in our DFT code (210 atoms): 37 s on one H200.", "HSE06 single point with a search for lower states in our DFT code (210 atoms): 66 s on one H200.", "HSE06 relaxation of a reaction's end in our DFT code, 2 runs (211 atoms): 1,104 to 1,914 s each on 32 vCPUs (AMD EPYC, Intel Xeon).", "HSE06 elastic band in our DFT code (211 atoms): 4,866 s on 32 vCPUs (AMD EPYC).", "HSE06 single point with a search for lower states in our DFT code, 4 runs (209 to 211 atoms): 64 to 68 s each on one H100.", "HSE06 relaxation of a reaction's end in our DFT code (209 atoms): 31 s on one H100.", "HISS single point with a search for lower states in our DFT code, 4 runs (209 to 211 atoms): 89 to 91 s each on one H100.", "HISS single point with a search for lower states in our DFT code (210 atoms): 122 s on one H200.", "RPBE single point with a search for lower states in our DFT code, 3 runs (209 to 211 atoms): 177 to 388 s each on 32 vCPUs (AMD EPYC, Intel Xeon).", "RPBE single point with a search for lower states in our DFT code (210 atoms): 14 s on one H100.", "r²SCAN displacements of hydrogen in our DFT code, 2 runs (211 atoms): 753 to 1,415 s each on 16 vCPUs (Intel Xeon)."]}